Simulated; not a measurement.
{"formula": "Li3P", "space_group": "P6_3/mmc", "property": "Seebeck coefficient against doping and temperature", "of": {"carriers": "holes"}, "method": {"name": "Boltzmann equation at a constant relaxation time, on HSE06's bands with spin–orbit coupling, as our own script fitted them to its levels and r²SCAN's", "program": "The DFT code and BoltzTraP2 26.3.1", "known_error": "In our only tests with gaps over 1 eV in r²SCAN, on three oxides and TiCoSb, whose gaps reach 2.2 eV, it fell short of all 14 measured coefficients, typically by a third."}, "notes": ["BoltzTraP2 interpolated the bands from 105 k-points that symmetry leaves distinct, and misses further points near the edges by about 2 meV.", "Each mass is that of one parabolic band with as many holes and the same conductivity or Seebeck coefficient.", "The values without an axis are for grains of all orientations side by side.", "While one sign of carrier conducts, the coefficient depends on how the relaxation time changes with energy, and not on its length. The second set of values has scattering in proportion to the density of states, which in doped crystals missed measurements by more, nearly always falling short, and sometimes had the wrong sign.", "The highest power factor is sought among the dopings of 10¹⁷ to 10²¹ per cm³ that give the coefficient the carriers' own sign, and leave the Fermi level within 0.5 eV of the gap.", "Doping only moves the Fermi level in the static crystal's bands, which is crude at 10²¹ per cm³. Phonon drag and polarons are left out, and whether the crystal can be so doped or so heated isn't calculated."], "caution": "Some of these results are doubtful; see the notes after them.", "structure": {"cell": {"a": 4.229, "c": 7.557}, "sites": [["Li", "2b", 0, 0, 0.25], ["Li", "4f", "1/3", "2/3", 0.5843], ["P", "2c", "1/3", "2/3", 0.25]], "relaxed_in": "r²SCAN", "starting_structure": "a measured one from the Crystallography Open Database"}, "values": {"net_doping_per_cm3": [1e+18, 1e+19, 1e+20, 1e+21], "seebeck_coefficient_microvolt_per_K": {"300 K": [562, 366, 184, 48], "600 K": [654, 456, 262, 92], "900 K": [700, 506, 309, 130]}, "seebeck_coefficient_with_scattering_by_density_of_states_microvolt_per_K": {"300 K": [478, 289, 140, 29], "600 K": [599, 402, 216, 59], "900 K": [630, 454, 261, 86]}, "seebeck_coefficient_by_axis_microvolt_per_K": {"a": {"300 K": [563, 368, 186, 49], "600 K": [657, 459, 264, 95], "900 K": [704, 509, 312, 132]}, "c": {"300 K": [555, 358, 175, 37], "600 K": [641, 443, 248, 74], "900 K": [674, 488, 291, 112]}}, "conductivity_over_relaxation_time_1e18_per_ohm_m_s": {"300 K": [0.026, 0.26, 2.7, 31], "600 K": [0.029, 0.29, 2.9, 31], "900 K": [0.03, 0.3, 3.0, 30]}, "conductivity_over_relaxation_time_by_axis_1e18_per_ohm_m_s": {"a": {"300 K": [0.033, 0.33, 3.5, 41], "600 K": [0.037, 0.37, 3.8, 40], "900 K": [0.038, 0.38, 3.9, 40]}, "c": {"300 K": [0.013, 0.13, 1.3, 13], "600 K": [0.013, 0.13, 1.3, 12], "900 K": [0.012, 0.12, 1.2, 11]}}, "undoped_seebeck_coefficient_microvolt_per_K": {"900 K": -380}, "undoped_seebeck_coefficient_with_scattering_by_density_of_states_microvolt_per_K": {"900 K": -706}, "undoped_seebeck_coefficient_by_axis_microvolt_per_K": {"a": {"900 K": -225}, "c": {"900 K": -668}}, "undoped_conductivity_over_relaxation_time_1e18_per_ohm_m_s": {"900 K": 0.0032}, "undoped_conductivity_over_relaxation_time_by_axis_1e18_per_ohm_m_s": {"a": {"900 K": 0.0031}, "c": {"900 K": 0.0033}}, "undoped_carriers_of_each_sign_per_cm3": {"900 K": 2.7e+16}, "fermi_level_below_the_valence_band_top_eV": {"300 K": [-0.09, -0.03, 0.04, 0.23], "600 K": [-0.25, -0.13, 0.0, 0.22], "900 K": [-0.42, -0.24, -0.06, 0.2]}, "conductivity_mass_in_electron_masses": {"300 K": [1.1, 1.1, 1.0, 0.9], "600 K": [0.98, 0.98, 0.96, 0.92], "900 K": [0.95, 0.95, 0.95, 0.94]}, "seebeck_mass_in_electron_masses": {"300 K": [1.7, 1.7, 1.8, 1.6], "600 K": [1.7, 1.7, 1.7, 1.6], "900 K": [1.7, 1.7, 1.7, 1.7]}, "highest_power_factor_over_relaxation_time_1e10_W_per_m_K2_s": {"300 K": 10, "600 K": 28, "900 K": 51}, "doping_at_that_power_factor_per_cm3": {"300 K": 2e+20, "600 K": 5e+20, "900 K": 9e+20}, "seebeck_coefficient_at_that_power_factor_microvolt_per_K": {"300 K": 127, "600 K": 136, "900 K": 135}, "gap_of_these_bands_eV": 1.28}, "ground_state": {"method": "r²SCAN", "program": "dft", "energy_above_hull_meV_per_atom": 0, "magnetic_order": "none"}, "notes_on_the_results": {"notes": ["The bands are r²SCAN's, corrected by a fit to HSE06's own levels at 58 k-points. Near the edges the fit misses a point that is left out of it by about 1 meV, on average.", "The bands have a gap of 1.28 eV, against a gap of 1.08 eV in r²SCAN with spin–orbit coupling.", "Within 0.3 eV of their top, the valence bands have maxima at Γ (one valley), at Γ (one valley, 0.04 eV lower) and at A (one valley, shared by 2 bands, 0.27 eV lower). Valleys with a barrier of under 15 meV between them count as one.", "At 900 K and light doping, the undoped crystal's own electrons and holes shrink the second set's values, which then hang on the gap.", "The undoped values hang on the gap, and the coefficient above all on the assumption that electrons and holes have the same relaxation time. At 900 K they hold only for a perfect crystal, since a real one's defects can outnumber so few carriers. At 300 and 600 K the gap is too wide for the sums to give them.", "The remaining notes are on the crystal's structure and ground state.", "Learned potentials relaxed some other structures of this formula and put them higher, and DFT didn't calculate them, so one may still be lower.", "At its size, the gap in r²SCAN is typically 20 to 40% too narrow, by our tests, and can be under half the real one."]}, "run_times": {"this_property": ["r²SCAN+SOC single point with band energies, 2 runs (8 atoms, 108 k-points): 5 s (bands at 36 k-points) and 7 s (bands at 80 k-points) on 16 vCPUs (Intel Xeon).", "r²SCAN+SOC single point with band energies, 3 runs (8 atoms, 108 k-points): from 9 s (bands at 3 k-points) to 12 s (bands at 26 k-points) on 4 vCPUs (Intel Xeon), summing to 32 s.", "Gaussian-process model of a hybrid's correction to the bands, 3 runs: 1 s each on 4 vCPUs (AMD EPYC), summing to 3 s.", "HSE06+SOC single point with band energies, 2 runs (8 atoms, 75 k-points, light settings): 38 s (bands at 20 k-points) and 52 s (bands at 28 k-points) on 16 vCPUs (Intel Xeon).", "BoltzTraP2, band interpolation and Boltzmann transport (8 atoms, 6 bands, 105 irreducible k-points): 6 s on 4 vCPUs (AMD EPYC).", "BoltzTraP2, band interpolation and search for valleys (8 atoms, 6 bands, 105 irreducible k-points): 4 s on 4 vCPUs (AMD EPYC).", "Together these used 30 vCPU-minutes."]}}